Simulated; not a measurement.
{"formula": "Ca3LaP3", "space_group": "P2_13", "property": "lattice thermal conductivity", "of": {"temperature_K": 300}, "method": {"name": "the phonons' Boltzmann equation with three-phonon, four-phonon and isotope scattering, and wave-like tunnelling between branches, on forces from r²SCAN", "program": "The DFT code, phono3py 4.13 and FourPhonon 1.3, with our own scripts for the force constants", "known_error": "In our test of r²SCAN near 300 K on 44 crystals that are bonded in three dimensions, it lay typically 13% above single crystals' measured values and 50% above polycrystals', and one in ten was off by a factor of 2."}, "notes": ["The crystal is taken as perfectly ordered, and any mixing of its elements on one kind of site, as in a solid solution, would usually lower the conductivity, and greatly if their masses differ widely.", "The conductivity is a mean over directions, for the perfect lattice as it is at 0 K, whether or not that survives to this temperature.", "The force constants were fitted to the forces in 50 randomly displaced supercells, with Born charges found by perturbation theory with r²SCAN.", "The strongest bonds set the cubic forces' share, which says little of a loosely held atom.", "The carriers' medians are weighted by the heat that each mode carries, and that of the free path needn't be the product of the other two. These medians follow whichever modes still carry the heat, so more scattering can raise them.", "Branches are counted from the lowest at each wavevector.", "The phonons' mesh has 125 wavevectors, and a listed mode's share of the heat is that of all its equivalent wavevectors together. The modes nearest Γ also stand for the longer waves that the mesh misses, so their shares, and those of the lowest frequencies, depend on the mesh.", "Tunnelling between branches is in the conductivity, and is left out of the shares of the heat and of the medians.", "An element's sites are numbered in the order in which the structure lists them.", "Wavevectors q are in the reciprocal axes of the conventional cell.", "The remaining notes are on the crystal's structure and ground state.", "The gap in r²SCAN is typically 20 to 30% too narrow, by our tests."], "structure": {"cell": {"a": 8.844}, "sites": [["Ca", "4a", 0.0648, 0.0648, 0.0648], ["Ca", "4a", 0.5688, 0.5688, 0.5688], ["Ca", "4a", 0.8123, 0.8123, 0.8123], ["La", "4a", 0.3151, 0.3151, 0.3151], ["P", "12b", 0.0002, 0.2501, 0.3761]], "relaxed_in": "r²SCAN", "starting_structure": "a calculated one from the Alexandria database"}, "values": {"conductivity_W_per_m_K": 2.1, "isotopically_pure_conductivity_W_per_m_K": 2.1, "conductivity_in_100_nm_grains_W_per_m_K": 1.7, "frequency_below_which_heat_is_carried_in_100_nm_grains_cm-1": {"50%": 55, "90%": 200}, "percent_of_heat_by_the_lowest_three_branches_in_100_nm_grains": 62, "lattice_thermal_diffusivity_mm2_per_s": 1.3, "isochoric_heat_capacity_MJ_per_m3_K": 1.56, "heat_carriers": {"median_free_path_nm": 21, "median_speed_km_per_s": 2.6, "median_lifetime_ps": 6.2, "percent_of_heat_capacity_that_carries_half_the_heat": 0.92}, "frequency_below_which_heat_is_carried_cm-1": {"50%": 53, "90%": 187}, "percent_of_heat_by_frequency_cm-1": {"0 to 25": 16, "25 to 50": 29, "50 to 75": 29, "75 to 100": 8, "100 to 125": 2, "125 to 150": 2, "150 to 175": 3, "175 to 200": 4, "200 to 225": 6, "over 225": 2}, "percent_of_heat_by_branch": {"1": 26, "2": 24, "3": 21, "4": 3, "5": 1, "6": 0, "7 to 84": 25}, "modes_that_carry_the_most_heat": [{"branch": 2, "at": "q = (1/5, 0, 0)", "equivalent_wavevectors": 6, "frequency_cm-1": 21, "speed_km_per_s": 2.7, "lifetime_ps": 38, "percent_of_heat": 8.2}, {"branch": 3, "at": "q = (1/5, 0, 0)", "equivalent_wavevectors": 6, "frequency_cm-1": 43, "speed_km_per_s": 5.3, "lifetime_ps": 9.4, "percent_of_heat": 8.0}, {"branch": 1, "at": "q = (1/5, 0, 0)", "equivalent_wavevectors": 6, "frequency_cm-1": 21, "speed_km_per_s": 2.7, "lifetime_ps": 32, "percent_of_heat": 7.3}, {"branch": 3, "at": "q = (1/5, 1/5, 0)", "equivalent_wavevectors": 12, "frequency_cm-1": 54, "speed_km_per_s": 4.6, "lifetime_ps": 6.8, "percent_of_heat": 7.2}, {"branch": 1, "at": "q = (1/5, 1/5, 0)", "equivalent_wavevectors": 12, "frequency_cm-1": 29, "speed_km_per_s": 2.6, "lifetime_ps": 18, "percent_of_heat": 6.3}, {"branch": 2, "at": "q = (1/5, 1/5, 0)", "equivalent_wavevectors": 12, "frequency_cm-1": 38, "speed_km_per_s": 3.3, "lifetime_ps": 8.8, "percent_of_heat": 4.9}, {"branch": 3, "at": "q = (1/5, 1/5, 1/5)", "equivalent_wavevectors": 8, "frequency_cm-1": 63, "speed_km_per_s": 4.1, "lifetime_ps": 5.5, "percent_of_heat": 2.8}, {"branch": 1, "at": "q = (2/5, 1/5, 1/5)", "equivalent_wavevectors": 24, "frequency_cm-1": 54, "speed_km_per_s": 2.6, "lifetime_ps": 5.2, "percent_of_heat": 2.7}], "heat_capacity_weighted_anharmonic_linewidth_percent_of_frequency": 1.6, "cubic_forces_at_classical_thermal_displacements_percent_of_harmonic": 16, "four_phonon_percent_of_heat_carrying_phonons_scattering": 6, "tunnelling_percent_of_conductivity": 14}, "ground_state": {"method": "r²SCAN", "program": "dft", "energy_above_hull_meV_per_atom": 0, "magnetic_order": "none"}, "notes_on_the_results": {"notes": ["The conductivity would be 5% higher without four-phonon scattering, and unchanged in the relaxation-time approximation.", "Our own correction for the longest sound waves, which phono3py's mesh samples poorly, gives 16% of the conductivity.", "The grains' walls are taken to scatter every phonon. The conductivity in grains includes 0.30 W/(m K) of tunnelling, which was calculated again with the walls' scattering added to the modes' widths.", "Tunnelling isn't calculated again for the mean values without four-phonon scattering and with one isotope of each element, but is held at 0.30 W/(m K).", "By the fitted force constants, the lowest optical mode at Γ is 66 cm⁻¹, with 72% of its kinetic energy on La and 19% on Ca (19% on Ca3); and the lowest mode of the waves that double the cell, at X, is 48 cm⁻¹, moving the atoms mostly across the wavevector, with 51% of its kinetic energy on La, 29% on Ca (13% on Ca3) and 20% on P. A mode can be low because its atoms are heavy, so these shares needn't show which atom is held most loosely.", "A separate calculation of its harmonic spectrum, by frozen waves, found no imaginary mode at its own wavevectors."]}, "run_times": {"this_property": ["Drawing of randomly displaced supercells: 2 s on 4 vCPUs (AMD EPYC).", "r²SCAN single point, 54 runs: from 16 s (112 atoms, 2 k-points) to 1.7 min (140 atoms, 2×2×2 k-mesh) on 16 vCPUs, summing to 36 min.", "r²SCAN DFPT permittivity and Born charges with their ground state (28 atoms, 3×3×3 k-mesh, further k-points of its own for the field's response): 25 s on 16 vCPUs (AMD EPYC).", "phono3py and FourPhonon, phonon Boltzmann transport with three-phonon scattering and randomly sampled four-phonon processes, after a fit of force constants to given forces (28 atoms, 125 three-phonon q-points): 2.5 min on 16 vCPUs (AMD EPYC).", "Together these used 11 vCPU-hours."]}}